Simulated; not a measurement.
{"formula": "K6CdF8", "space_group": "Fm-3m", "property": "band gap", "method": {"name": "HSE06, without phonons or spin–orbit coupling, but for the values that name the coupling", "program": "dft"}, "values": {"band_gap_eV": 6.81, "gap_type": "indirect, but nearly direct", "valence_top_at": "X", "conduction_bottom_at": "Γ", "least_direct_gap_eV": 6.84, "least_direct_gap_at": "Γ", "band_gap_with_spin_orbit_eV": 6.8}, "structure": {"cell": {"a": 10.55}, "sites": [["K", "24d", 0, 0.25, 0.25], ["Cd", "4a", 0, 0, 0], ["F", "8c", 0.25, 0.25, 0.25], ["F", "24e", 0.2133, 0, 0]], "relaxed_in": "r²SCAN", "starting_structure": "a calculated one, made by putting other elements into a structure from the Materials Project or the Crystallography Open Database and relaxing it with the learned potential PET-OMat"}, "ground_state": {"method": "r²SCAN", "program": "dft", "energy_above_hull_meV_per_atom": 3, "band_gap_eV": 5.53, "magnetic_order": "none"}, "notes_on_the_results": {"notes": ["The gap with spin–orbit coupling is HSE06's, less the 0.01 eV that the coupling takes from the gap in r²SCAN on this structure."], "on_the_method": {"known_error": "In our tests on 19 halides to which it gave over 6 eV, HSE06 was 2 eV narrower than the measured gap on average."}}, "run_times": {"this_property": ["HSE06 single point with band energies (15 atoms, 16 k-points, bands at 2 k-points): 10 s on 16 vCPUs (AMD EPYC).", "r²SCAN+SOC single point with band energies (15 atoms, 3×3×3 k-mesh, with a search for the band edges over many further k-points): 9 s on 16 vCPUs (AMD EPYC).", "Together these used 5.1 vCPU-minutes.", "Of these, the runs added for a study of the band edges with spin–orbit coupling (methods run: r²SCAN+SOC) used 2.4 vCPU-minutes.", "A calculation may also rest on runs that weren't added for it."]}}